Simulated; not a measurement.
{"formula": "Ga2GeO4", "space_group": "Ama2", "property": "electric field gradients and quadrupole couplings", "method": {"name": "r²SCAN", "program": "dft", "known_error": "In our tests on 74 crystals, 83 quadrupole couplings of various elements lay typically 10% from the measured ones, and within 25% four times in five, though small ones can be far off."}, "notes": ["The gradients are for atoms at rest. Vzz is the tensor's principal value of largest size. A coupling is the size of eQVzz/h, for the isotope's tabulated quadrupole moment Q (Stone, IAEA, INDC(NDS)-0833, 2021). A site's number counts its element's sites in the structure's order.", "The remaining notes are on the crystal's structure and ground state.", "The gap in r²SCAN is typically 20 to 30% too narrow, by our tests."], "values": {"sites": {"Ga": {"Vzz_1e21_V_per_m2": -6.47, "asymmetry": 0.59, "Vzz_axis": "towards a neighbouring O", "isotope": "69Ga", "quadrupole_coupling_size_MHz": 26.7, "highest_NQR_line_MHz": 14.1}, "Ge": {"Vzz_1e21_V_per_m2": -18.2, "asymmetry": 0.18, "isotope": "73Ge", "quadrupole_coupling_size_MHz": 86.3, "highest_NQR_line_MHz": 14.3}, "O1": {"Vzz_1e21_V_per_m2": 9.33, "asymmetry": 0.56, "isotope": "17O", "quadrupole_coupling_size_MHz": 5.77, "highest_NQR_line_MHz": 1.64}, "O2": {"Vzz_1e21_V_per_m2": -8.07, "asymmetry": 0.07, "isotope": "17O", "quadrupole_coupling_size_MHz": 5.0, "highest_NQR_line_MHz": 1.5}, "O3": {"Vzz_1e21_V_per_m2": -10.0, "asymmetry": 0.14, "isotope": "17O", "quadrupole_coupling_size_MHz": 6.22, "highest_NQR_line_MHz": 1.86}}}, "structure": {"cell": {"a": 8.284, "b": 9.78, "c": 5.077}, "sites": [["Ga", "8c", 0.0505, 0.1667, 0], ["Ge", "4b", 0.25, 0.0807, 0.4879], ["O", "4a", 0, 0, 0.1148], ["O", "4b", 0.25, 0.1902, 0.1768], ["O", "8c", 0.0786, 0.1971, 0.6438]], "relaxed_in": "r²SCAN", "starting_structure": "a guess, made by putting other elements into another crystal's structure, and relaxing or resizing it with learned potentials"}, "ground_state": {"method": "r²SCAN", "program": "dft", "energy_above_hull_meV_per_atom": 124, "magnetic_order": "none"}, "notes_on_the_results": {"notes": ["By Löwdin's projections, Ga's p orbital along the axis of Vzz holds 0.42 electrons, and the two across it 0.41 each on average. These counts move charge from anions to cations, so they compare only between sites with like neighbours, and to about 0.03 electron. In our tests an imbalance of under 0.2 electron followed the gradient poorly."]}, "run_times": {"this_property": ["r²SCAN single point with electric field gradients (14 atoms, 192 k-points): 19 s on 4 vCPUs (AMD EPYC).", "r²SCAN single point (14 atoms, 192 k-points): 25 s on 4 vCPUs (AMD EPYC).", "Together these used 2.9 vCPU-minutes."]}}